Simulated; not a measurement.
{"formula": "MnIn2SnI6", "space_group": "R3", "property": "Mössbauer parameters", "of": {"nucleus": "119Sn"}, "method": {"name": "r²SCAN+rVV10", "program": "dft", "known_error": "In our tests its isomer shifts missed 27 measured ones by 0.12 mm/s on average, and its splittings were typically a quarter off, and too large for tin(II)."}, "notes": ["The parameters are for atoms at rest. Velocities are for the γ ray of 23.87 keV. They are calculated without the U, on the structure and in the magnetic order that r²SCAN+U+rVV10 gave. The splitting has the sign of eQVzz, for the excited level's tabulated quadrupole moment Q of −132 mb (Stone, IAEA, INDC(NDS)-0833, 2021).", "The hyperfine field rests on the calculated magnetic order, leaves out its orbital and dipolar parts, and isn't given as a value. At Sb in Pd₂MnSb it was 15% too large (Phys. Rev. C 13, OSTI 7362589).", "The isomer shift is against CaSnO₃ or SnO₂, from the density at the nucleus by a straight line that is fitted to the measured shifts of 27 sites. How well it ranks similar crystals hasn't been tested.", "Spin–orbit coupling is left out, which can move the gradients at and beside In, Sn and I. In our tests it moved some heavy elements' by next to nothing, and Bi's in Bi₂Se₃ by over half.", "The gradients are those of the magnetic state, whose order, uneven filling of the orbitals or slight distortion can give a site a gradient or an asymmetry that the structure's symmetry forbids.", "The remaining notes are on the crystal's structure and ground state.", "In our tests on five chlorides and bromides, the gap in r²SCAN with a U was up to 1.5 eV too narrow.", "With spin–orbit coupling a gap in r²SCAN+U+rVV10 is usually too narrow, so it needn't be nearer the real one than the gap without.", "r²SCAN+U+rVV10 can choose the wrong magnetic order, or give one to a crystal that really has none."], "caution": "The crystal's structure or ground state is in some doubt; see the notes after the results.", "values": {"sites": {"Sn": {"isomer_shift_mm_per_s": 3.98, "quadrupole_splitting_mm_per_s": -0.07, "Vzz_1e21_V_per_m2": 0.8, "asymmetry": 0.26, "Vzz_axis": "along c", "contact_hyperfine_field_T": null}}}, "structure": {"cell": {"a": 8.253, "c": 20.291}, "sites": [["Mn", "3a", 0, 0, 0], ["In", "3a", 0, 0, 0.2124], ["In", "3a", 0, 0, 0.7083], ["Sn", "3a", 0, 0, 0.4989], ["I", "9b", 0.0224, 0.6058, 0.7527], ["I", "9b", 0.0799, 0.3434, 0.5903]], "relaxed_in": "r²SCAN+U+rVV10 (U = 1.7 eV on Mn)", "starting_structure": "a calculated one from the Alexandria database"}, "ground_state": {"method": "r²SCAN+U+rVV10", "program": "dft", "energy_above_hull_meV_per_atom": 72, "magnetic_order": "antiferromagnetic"}, "notes_on_the_results": {"notes": ["At Sn the calculation gives a contact hyperfine field of size 0.4 T.", "By Löwdin's projections, Sn's valence shell holds 1.95 s and 1.66 p electrons, of which the p orbital along the axis of Vzz holds 0.55 electrons, and the two across it 0.56 each on average. These counts move charge from anions to cations, so they compare only between sites with like neighbours, and to about 0.03 electron. In our tests an imbalance of under 0.2 electron followed the gradient poorly. In a few test crystals an s electron was worth about +3.6 mm/s of shift, and a p electron −0.4.", "The remaining notes are on the crystal's structure and ground state.", "The ground state's band edges weren't searched for again with spin–orbit coupling, so its gap with that may be too wide."]}, "run_times": {"this_property": ["r²SCAN+rVV10 single point, 2 runs (20 atoms, spin-polarised): 24 s (18 k-points) and 63 s (60 k-points) on 16 vCPUs (Intel Xeon).", "r²SCAN+rVV10 single point with electric field gradients (20 atoms, 60 k-points, spin-polarised): 3.2 min on 16 vCPUs (Intel Xeon).", "r²SCAN+rVV10 single point (20 atoms, 60 k-points, spin-polarised): 3.5 min on 16 vCPUs (Intel Xeon).", "Together these used 2.2 vCPU-hours."]}}